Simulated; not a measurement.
{"formula": "C28H22N8O6", "space_group": "P-1", "property": "effective masses", "method": {"name": "r²SCAN+rVV10 without spin–orbit coupling or phonons, as the bare bands' conductivity masses, averaged over each edge's carriers at 300 K", "program": "The DFT code and BoltzTraP2 26.3.1"}, "notes": ["A carrier's mass is the harmonic mean over directions.", "The distance to the next band is the least at one k-point, among the states within 0.1 eV of the edge.", "A density-of-states mass gives the effective density of states at 300 K, and can lie under the conductivity mass where a band isn't parabolic.", "Values are capped at 50 mₑ. A heavier mass is only rough, and the interpolation's noise can make it far too light.", "Coordinates of k are in the reciprocal axes of the conventional cell.", "The remaining notes are on the crystal's structure and ground state.", "In a crystal of molecules, the gap in r²SCAN+rVV10 was typically 35 to 45% narrower than by G₀W₀ in our tests."], "values": {"electron_mass_mₑ": 14, "electron_masses_by_direction_mₑ": {"at 10° from [1−11]": 9.9, "at 16° from a": 12, "at 14° from [111]": 49}, "electron_density_of_states_mass_mₑ": 11, "effective_density_of_conduction_states_at_300_K_per_cm3": 9e+20, "conduction_bottom_at": "near k = (0.05, 0.2, −0.14)", "distance_to_the_next_conduction_band_eV": 0.03, "hole_mass_mₑ": "over 50", "hole_masses_by_direction_mₑ": {"at 7° from a": "over 50", "at 16° from [011]": "over 50", "at 10° from [01−1]": "over 50"}, "hole_density_of_states_mass_mₑ": 19, "effective_density_of_valence_states_at_300_K_per_cm3": 2.1e+21, "valence_top_at": "zone-boundary point k = (0.5, 0, 0)", "distance_to_the_next_valence_band_eV": 0.0}, "structure": {"cell": {"a": 6.309, "b": 9.444, "c": 10.493, "alpha": 96.9, "beta": 102.48, "gamma": 95.67}, "sites": [["C", "2i", 0.0513, 0.3947, 0.3738], ["C", "2i", 0.0796, 0.1792, 0.4717], ["C", "2i", 0.0983, 0.1239, 0.8109], ["C", "2i", 0.1209, 0.8542, 0.2224], ["C", "2i", 0.1474, 0.9966, 0.857], ["C", "2i", 0.1551, 0.5195, 0.333], ["C", "2i", 0.181, 0.3014, 0.4377], ["C", "2i", 0.1756, 0.6355, 0.6485], ["C", "2i", 0.1863, 0.7224, 0.2667], ["C", "2i", 0.2161, 0.0852, 0.1646], ["C", "2i", 0.2601, 0.7606, 0.6102], ["C", "2i", 0.2814, 0.9615, 0.2103], ["C", "2i", 0.313, 0.6478, 0.9662], ["C", "2i", 0.3779, 0.4999, 0.9769], ["H", "2i", 0.0629, 0.7493, 0.9193], ["H", "2i", 0.1752, 0.1027, 0.5196], ["H", "2i", 0.2293, 0.2035, 0.8038], ["H", "2i", 0.285, 0.5643, 0.6929], ["H", "2i", 0.3153, 0.9753, 0.8881], ["H", "2i", 0.3182, 0.4365, 0.8789], ["H", "2i", 0.3344, 0.17, 0.1505], ["H", "2i", 0.3572, 0.3265, 0.4626], ["H", "2i", 0.2865, 0.4485, 0.04], ["H", "2i", 0.4359, 0.7886, 0.6276], ["H", "2i", 0.4526, 0.9472, 0.2365], ["O", "2i", 0.0359, 0.6246, 0.2935], ["O", "2i", 0.0985, 0.6488, 0.9417], ["O", "2i", 0.4429, 0.7555, 0.9754], ["N", "2i", 0.0054, 0.1058, 0.1311], ["N", "2i", 0.1381, 0.8532, 0.5525], ["N", "2i", 0.3595, 0.5486, 0.3289], ["N", "2i", 0.38, 0.6806, 0.2861]], "relaxed_in": "r²SCAN+rVV10", "starting_structure": "a measured one from the Crystallography Open Database"}, "ground_state": {"method": "r²SCAN+rVV10", "program": "dft", "energy_above_hull_meV_per_atom": 260, "magnetic_order": "none"}, "notes_on_the_results": {"notes": ["Holes, whose edge lies at the zone-boundary point k = (0.5, 0, 0): 51 mₑ at 7° from a, 120 at 16° from [011] and 280 at 10° from [01−1], with a harmonic mean of 95. Their density-of-states mass, with all bands and valleys, is 19.0 mₑ. At the edge's own wavevector, the next band lies 0.04 eV lower. Among the states within 0.1 eV of the edge, that vertical distance falls to zero.", "The remaining notes are on the crystal's structure and ground state.", "Its volume ends 8% smaller than in the measured structure from which it began. The calculation leaves out thermal and zero-point expansion."], "on_the_method": {"known_error": "We have no test on crystals of molecules or on bands as narrow as its electrons' and holes', whose masses depend strongly on the functional, and whose real carriers often hop as small polarons."}}, "run_times": {"this_property": ["r²SCAN+rVV10 single point with band energies, 5 runs (64 atoms, 16 k-points): from 10 s (bands at 1 k-point) to 2.8 min (bands at 320 k-points) on 16 vCPUs (Intel Xeon), summing to 5.6 min.", "BoltzTraP2, band interpolation and Boltzmann transport (64 atoms, 9 bands, 229 irreducible k-points): 3 s on 4 vCPUs (Intel Xeon).", "Together these used 90 vCPU-minutes."]}}